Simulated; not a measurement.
{"material": "R-3c AlF₃(10-14) on Fm-3m Pt(110)", "what": "A dielectric film's permittivity, and the inverse capacitance of its ideal interface, calculated in r²SCAN+rVV10", "check_against_measurements": "The interface capacitance from this method failed its check against measurements, so it is only an ideal, abrupt interface's and shouldn't be taken for a real device's. On six measured capacitors it did worse than guessing, being about 60 m²/F too low for two of amorphous Al₂O₃, for which sapphire stood in, and from 7 too low to 9 too high for the others. The permittivities were far better than guessing, but also missed the bars that were set beforehand: the static one through a few crystals with soft modes, and the electronic one narrowly.", "cell": {"method": "Both lattices are from r²SCAN+rVV10 in VASP, and the electrode is strained to fit the film. This is the pair's smallest fit, whose faces needn't be those that would grow. The learned potential PET-MAD, with D3's dispersion, relaxed 32 placings and chose the endings and how the two lie. r²SCAN+rVV10 in our DFT code then relaxed the stack to 0.01 eV/Å, within any symmetry that it nearly had, and with the electrode's last 3 Å held where that potential left it. The DFT runs have no spin. It wasn't searched for unstable modes, and nothing tests whether the two would react.", "film": {"bulk_lattice_lengths_A": [4.795, 4.795, 12.48], "atoms": 72, "thickness_between_outer_atoms_A": 22.1, "plane_at_the_interface_before_relaxing": "2 F"}, "electrode": {"bulk_lattice_lengths_A": [3.935, 3.935, 3.935], "atoms": 21, "thickness_between_outer_atoms_A": 8.1, "plane_at_the_interface_before_relaxing": "3 Pt", "strain_in_the_plane": "+1.6% and −0.5%"}, "shortest_distance_across": "2.19 Å, from the electrode's Pt to the film's F"}, "definitions": "The permittivity is along the film's normal. For a film of thickness t, 1/C per area is t/(ε ε₀) plus this one interface's inverse capacitance, and a capacitor's other interface adds its own. t counts from where the film would begin if all its atoms had the density of its middle, and each Å by which that plane is moved into the film adds 11.29/ε m²/F. A negative value only means that the film acts thinner than t. The added oxide thickness is the same quantity in Å of SiO₂. The electrode's imperfect screening is included. A small part of that, the Fermi level's rise within its bands, was worked out from its levels outside the program. Here t counts from 1.41 Å above the electrode's highest atom. Our DFT code's own output counts t from the input's dielectric_boundary, midway between the two sides, and lacks that small part, so it prints another value.", "with_relaxed_ions": {"method": "r²SCAN+rVV10, on 6×4 k-points with 0.15 eV of Gaussian smearing. A charged sheet over the film draws in 3×10¹² electrons per cm², and the values come from a straight line through the potential's change in the film. The ions relax in its field, at 0 K, with the film free along its normal and in shear but clamped in its plane. Constant forces cancel those that the first relaxation left.", "program": "Our DFT code (PAW, 500 eV)", "known_error": "The permittivity was a median of 4% from measurements at room temperature, on 39 crystals, but four of the five measured above 30 came out 18 to 110% too high. The inverse capacitance failed its check, and in trials on about 40 stacks a thicker film, a tighter relaxation or an electrode's finer k-mesh moved it by up to 0.8 m²/F, but for one that then fell into another structure.", "warnings": ["Some of these results are doubtful; see the notes after them."], "errors_from_the_lines_bend_and_any_leak_alone": {"permittivity": 0.06, "inverse_capacitance_m2_per_F": 0.3}, "static_permittivity": 4.99, "inverse_interface_capacitance_m2_per_F": -3.7, "added_oxide_thickness_A": -1.3, "notes_on_the_results": {"warnings": ["The gate stack's results may be inaccurate because the permittivity varies by 1.2% near the middle of the film. Use a thicker film of one material."]}}, "with_frozen_ions": {"method": "r²SCAN+rVV10, on 6×4 k-points with 0.15 eV of Gaussian smearing. A charged sheet over the film draws in 3×10¹² electrons per cm², and the values come from a straight line through the potential's change in the film. The ions are frozen.", "program": "Our DFT code (PAW, 500 eV)", "known_error": "The permittivity was 5% too high on average, against 36 measured crystals. This inverse capacitance wasn't compared with measurements. A k-mesh twice as fine moved it by up to 0.3 m²/F on ten electrodes. VASP repeated it within 0.5 on five of the six stacks that had a value in both codes.", "errors_from_the_lines_bend_and_any_leak_alone": {"permittivity": 0.002, "inverse_capacitance_m2_per_F": 0.06}, "electronic_permittivity": 1.99, "inverse_interface_capacitance_m2_per_F": 0.7, "added_oxide_thickness_A": 0.2}, "bulk_crystal": {"method": "The dielectric response of the film's bulk crystal in r²SCAN+rVV10, along the film's normal, at 0 K and in a fixed cell", "program": "our DFT code", "known_error": "Against measurements, the electronic value was 5% too high on average (41 crystals). The static one was a median of 5% off (43), but up to 60% too high where a mode is soft, and over three times too high in rutile.", "pressure_at_this_lattice_GPa": 0.3, "static_permittivity": 4.94, "electronic_permittivity": 1.98}, "structure": {"about": "As relaxed above. The first 72 atoms are the film's.", "cell_in_the_plane_A": [[4.795, 0.0], [0.0, 6.925]], "symbols": "F F Al Al F F F F F F Al Al F F F F F F Al Al F F F F F F Al Al F F F F F F Al Al F F F F F F Al Al F F F F F F Al Al F F F F F F Al Al F F F F F F Al Al F F F F Pt Pt Pt Pt Pt Pt Pt Pt Pt Pt Pt Pt Pt Pt Pt Pt Pt Pt Pt Pt Pt", "positions_A": "1.20 1.46 38.02; 4.19 4.93 38.02; 5.03 4.67 36.63; 0.37 1.21 36.63; 0.80 6.38 36.56; 4.60 2.92 36.56; 3.63 0.78 35.78; 1.77 4.24 35.79; 4.11 4.96 35.15; 1.30 1.49 35.15; 2.74 1.03 34.21; 2.67 4.49 34.22; 3.20 2.77 34.20; 2.20 6.23 34.20; 1.21 4.07 33.26; 4.19 0.61 33.26; 1.79 1.28 32.69; 3.61 4.75 32.69; 5.08 4.33 31.73; 5.12 0.87 31.73; 0.79 6.06 31.73; 4.61 2.60 31.73; 3.66 0.46 30.74; 1.74 3.92 30.75; 4.15 4.59 30.22; 1.26 1.13 30.22; 2.71 0.72 29.23; 2.70 4.18 29.24; 3.19 2.45 29.24; 2.21 5.91 29.24; 1.25 3.77 28.25; 4.15 0.31 28.24; 1.75 0.98 27.73; 3.65 4.45 27.73; 5.10 4.04 26.74; 5.10 0.57 26.73; 0.79 5.77 26.74; 4.61 2.30 26.74; 3.66 0.16 25.73; 1.76 3.63 25.76; 4.15 4.30 25.24; 1.26 0.84 25.23; 2.70 0.43 24.23; 2.71 3.89 24.25; 3.19 2.16 24.24; 2.21 5.62 24.24; 1.25 3.48 23.28; 4.13 0.02 23.23; 1.73 0.69 22.73; 3.66 4.15 22.75; 5.12 3.74 21.77; 5.08 0.28 21.72; 0.79 5.48 21.75; 4.62 2.02 21.73; 3.63 6.79 20.73; 1.81 3.34 20.83; 4.19 4.01 20.25; 1.24 0.53 20.21; 2.67 0.12 19.20; 2.74 3.58 19.31; 3.19 1.85 19.25; 2.22 5.30 19.23; 1.21 3.11 18.47; 4.15 6.67 18.28; 1.69 0.36 17.66; 3.67 3.81 17.75; 0.40 3.36 16.94; 4.99 6.83 16.67; 0.78 5.09 16.76; 4.53 1.72 16.67; 3.52 6.22 15.94; 1.82 2.96 16.05; 4.13 4.96 6.00; 0.13 2.65 7.14; 2.52 2.65 8.66; 0.13 2.65 10.01; 2.53 2.67 11.39; 0.10 2.69 12.87; 2.48 2.71 13.98; 0.93 0.34 6.00; 1.73 4.96 7.14; 4.12 4.96 8.66; 1.73 4.96 10.00; 4.12 4.96 11.37; 1.71 5.04 12.83; 4.10 5.05 14.01; 2.53 2.65 6.00; 3.33 0.34 7.14; 0.93 0.34 8.66; 3.31 0.34 10.00; 0.91 0.36 11.36; 3.33 0.40 12.83; 0.94 0.38 14.10"}, "run_times": ["structure search with the learned potential PET-MAD and D3 (93 atoms): 396 s on 16 vCPUs (AMD EPYC).", "r²SCAN+rVV10 relaxation of the stack in our DFT code (93 atoms): 671 s on 16 vCPUs (AMD EPYC).", "r²SCAN+rVV10 gating of the stack with frozen ions in our DFT code (93 atoms): 475 s on 16 vCPUs (AMD EPYC).", "r²SCAN+rVV10 gating of the stack with relaxed ions in our DFT code (93 atoms): 1,107 s on 32 vCPUs (AMD EPYC).", "r²SCAN+rVV10 dielectric response of the bulk crystal in our DFT code (8 atoms): 24 s on 16 vCPUs (AMD EPYC)."]}